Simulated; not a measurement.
{"material": "Si₀.₅₆₂₅Ge₀.₄₃₇₅/Si on Si(001)", "family": "junctions of silicon, germanium and tin", "design": {"substrate": "Si", "face": "001", "first": "Si0.5625Ge0.4375", "second": "Si"}, "junction": "Si₀.₅₆₂₅Ge₀.₄₃₇₅/Si on Si(001)", "substrate": "Si", "face": "001", "method": "VASP. Each layer is strained to the substrate's lattice and relaxed in r²SCAN+rVV10. Its band edges are HSE06's, plus the shift that spin–orbit coupling gives the valence edge in r²SCAN. A superlattice of the two, relaxed in r²SCAN, lines them up. An alloy's conduction edge is the centre of its lowest unfolded valley. Its valence edge comes from the centre of its cell's three top levels, split again by the standard three-band formula, with its parents' calculated splitting under this strain and the cell's own strength of spin–orbit coupling.", "check_against_measurements": {"summary": "Against 19 measured junctions on (001), the barrier for holes missed by 0.10 eV on average, which passed narrowly. Most were measured by only one laboratory each, 17 have pure silicon as one side, and only three differ in tin, by up to 10%. The four barriers for electrons all join silicon to alloys with at most 35% germanium, so those in germanium-rich or tin alloys are unchecked, as are junctions of germanium with its tin alloys, the (110) face and the gaps.", "properties": {"barrier for holes": {"bar": "met", "least_change_taken_as_resolved": "0.2 eV"}, "barrier for electrons": {"bar": "missed, with only four measured junctions against the six needed, though those were 0.05 eV off on average", "least_change_taken_as_resolved": "0.2 eV"}}}, "limits": "The atoms are at rest and the interfaces abrupt. Each layer is taken as coherent and uniform, whether or not it could be grown so. This method's gaps are mostly too small, by up to about 0.3 eV in cubic III–V compounds, 0.5 in cubic II–VI ones and 0.9 in ZnO, so it can close a narrow gap that is really open. Against the centre of the top levels in cells of 256 atoms, in r²SCAN without spin–orbit coupling, an alloy's valence edge was mostly within 0.04 eV, but up to 0.12 too low in alloys of very unlike anions, whose highest, partly localised level lay up to 0.18 above it. The small cell also mixes the valleys, so the conduction edge can lie 0.3 eV above the cell's lowest level, and is then uncertain by about 0.1.", "definition": "A barrier is the step in energy that a carrier meets in passing from the first layer into the second, as the mean of the superlattice's two interfaces. For electrons it is the second layer's conduction edge less the first's, and for holes the first layer's valence edge less the second's.", "barriers_eV": {"HSE06": {"electrons": -0.15, "holes": 0.417}, "HSE06 with spin–orbit coupling": {"electrons": -0.15, "holes": 0.456}}, "alignment_as_calculated": "of type II, with electrons in the second layer and holes in the first, whose edges lie 0.67 eV apart, though its smaller barrier is near enough to zero for the method's error to change the type", "first_layer": {"material": "Si0.5625Ge0.4375", "cell": "one special quasirandom structure of 32 atoms", "unstrained_a_by_Vegards_law_A": 5.527, "mean_strain_in_plane_percent": -1.72, "strain_along_growth_axis_percent": 0.99, "mean_tensile_stress_in_plane_GPa": -2.8, "mean_bond_lengths_A": {"Ge–Ge": 2.419, "Si–Ge": 2.378, "Si–Si": 2.341}, "band_gap_eV": {"HSE06": 0.871, "HSE06 with spin–orbit coupling": 0.816}, "HSE06_valleys_above_conduction_edge_eV": {"Δ": [0.0, 0.0, 0.23], "X": [0.14, 0.14, 0.33], "L": [0.69, 0.68, 0.69, 0.67], "Γ": [1.98]}, "splitting_of_top_two_valence_bands_from_its_parents_under_this_strain_eV": 0.082, "small_cells_own_highest_level_above_the_valence_edge_eV": 0.005, "structure_before_relaxing": {"cell_A": [[7.682, 0.0, 0.0], [0.0, 7.682, 0.0], [0.0, 0.0, 11.236]], "symbols": ["Si", "Si", "Ge", "Si", "Si", "Si", "Ge", "Si", "Ge", "Si", "Si", "Si", "Ge", "Ge", "Si", "Ge", "Si", "Si", "Si", "Si", "Si", "Ge", "Si", "Ge", "Ge", "Ge", "Si", "Ge", "Ge", "Ge", "Si", "Ge"], "positions_A": [[0.0, 0.0, 0.702], [1.92, 0.0, 2.107], [1.92, 1.92, 3.511], [0.0, 1.92, 4.916], [0.0, 0.0, 6.32], [1.92, 0.0, 7.724], [1.92, 1.92, 9.129], [0.0, 1.92, 10.533], [0.0, 3.841, 0.702], [1.92, 3.841, 2.107], [1.92, 5.762, 3.511], [0.0, 5.762, 4.916], [0.0, 3.841, 6.32], [1.92, 3.841, 7.724], [1.92, 5.762, 9.129], [0.0, 5.762, 10.533], [3.841, 0.0, 0.702], [5.762, 0.0, 2.107], [5.762, 1.92, 3.511], [3.841, 1.92, 4.916], [3.841, 0.0, 6.32], [5.762, 0.0, 7.724], [5.762, 1.92, 9.129], [3.841, 1.92, 10.533], [3.841, 3.841, 0.702], [5.762, 3.841, 2.107], [5.762, 5.762, 3.511], [3.841, 5.762, 4.916], [3.841, 3.841, 6.32], [5.762, 3.841, 7.724], [5.762, 5.762, 9.129], [3.841, 5.762, 10.533]]}, "structure_after_relaxing": {"cell_A": [[7.682, 0.0, 0.0], [0.0, 7.682, 0.0], [0.0, 0.0, 11.164]], "symbols": ["Si", "Si", "Ge", "Si", "Si", "Si", "Ge", "Si", "Ge", "Si", "Si", "Si", "Ge", "Ge", "Si", "Ge", "Si", "Si", "Si", "Si", "Si", "Ge", "Si", "Ge", "Ge", "Ge", "Si", "Ge", "Ge", "Ge", "Si", "Ge"], "positions_A": [[-0.007, 0.02, 0.723], [1.913, -0.016, 2.072], [1.921, 1.907, 3.488], [-0.015, 1.884, 4.88], [0.021, -0.007, 6.254], [1.914, -0.018, 7.632], [1.891, 1.875, 9.071], [-0.018, 1.884, 10.483], [0.02, 3.821, 0.695], [1.911, 3.859, 2.122], [1.892, 5.777, 3.461], [0.003, 5.798, 4.853], [-0.008, 3.847, 6.226], [1.913, 3.858, 7.686], [1.92, 5.804, 9.044], [0.003, 5.801, 10.453], [3.847, -0.008, 0.749], [5.768, 0.002, 2.098], [5.763, 1.876, 3.516], [3.857, 1.884, 4.88], [3.821, 0.02, 6.28], [5.769, 0.003, 7.658], [5.789, 1.903, 9.097], [3.859, 1.884, 10.485], [3.82, 3.85, 0.724], [5.769, 3.838, 2.155], [5.789, 5.804, 3.49], [3.838, 5.799, 4.852], [3.85, 3.819, 6.254], [5.771, 3.837, 7.715], [5.762, 5.778, 9.069], [3.838, 5.801, 10.454]]}}, "second_layer": {"material": "Si", "cell": "four atoms", "unstrained_a_by_Vegards_law_A": 5.432, "mean_strain_in_plane_percent": 0.0, "strain_along_growth_axis_percent": 0.0, "mean_tensile_stress_in_plane_GPa": 0.0, "mean_bond_lengths_A": {"Si–Si": 2.352}, "band_gap_eV": {"HSE06": 1.138, "HSE06 with spin–orbit coupling": 1.123}, "HSE06_valleys_above_conduction_edge_eV": {"Δ": [-0.0, -0.0, 0.0], "X": [0.15, 0.15, 0.15], "L": [1.1, 1.1, 1.1, 1.1], "Γ": [2.18]}, "r2SCAN_splitting_of_top_two_valence_bands_eV": 0.0, "structure_before_relaxing": {"cell_A": [[3.841, 0.0, 0.0], [0.0, 3.841, 0.0], [0.0, 0.0, 5.432]], "symbols": ["Si", "Si", "Si", "Si"], "positions_A": [[0.0, 0.0, 0.679], [1.92, 0.0, 2.037], [1.92, 1.92, 3.395], [0.0, 1.92, 4.753]]}, "structure_after_relaxing": {"cell_A": [[3.841, 0.0, 0.0], [0.0, 3.841, 0.0], [0.0, 0.0, 5.432]], "symbols": ["Si", "Si", "Si", "Si"], "positions_A": [[0.0, 0.0, 0.679], [1.92, 0.0, 2.037], [1.92, 1.92, 3.395], [0.0, 1.92, 4.753]]}}, "superlattice_before_relaxing": {"cell_A": [[7.682, 0.0, 0.0], [0.0, 7.682, 0.0], [0.0, 0.0, 33.041]], "symbols": ["Si", "Si", "Ge", "Si", "Si", "Si", "Ge", "Si", "Ge", "Si", "Si", "Si", "Ge", "Ge", "Si", "Ge", "Si", "Si", "Si", "Si", "Si", "Ge", "Si", "Ge", "Ge", "Ge", "Si", "Ge", "Ge", "Ge", "Si", "Ge", "Si", "Si", "Ge", "Si", "Ge", "Si", "Si", "Si", "Si", "Si", "Si", "Si", "Ge", "Ge", "Si", "Ge", "Si", "Si", "Si", "Si", "Si", "Si", "Si", "Si", "Si", "Si", "Si", "Si", "Si", "Si", "Si", "Si", "Si", "Si", "Si", "Si", "Si", "Si", "Si", "Si", "Si", "Si", "Si", "Si", "Si", "Si", "Si", "Si", "Si", "Si", "Si", "Si", "Si", "Si", "Si", "Si", "Si", "Si", "Si", "Si", "Si", "Si", "Si", "Si"], "positions_A": [[7.675, 0.02, 0.723], [1.913, 7.666, 2.072], [1.921, 1.907, 3.488], [7.667, 1.884, 4.88], [0.021, 7.675, 6.254], [1.914, 7.664, 7.632], [1.891, 1.875, 9.071], [7.664, 1.884, 10.483], [0.02, 3.821, 0.695], [1.911, 3.859, 2.122], [1.892, 5.777, 3.461], [0.003, 5.798, 4.853], [7.674, 3.847, 6.226], [1.913, 3.858, 7.686], [1.92, 5.804, 9.044], [0.003, 5.801, 10.453], [3.847, 7.674, 0.749], [5.768, 0.002, 2.098], [5.763, 1.876, 3.516], [3.857, 1.884, 4.88], [3.821, 0.02, 6.28], [5.769, 0.003, 7.658], [5.789, 1.903, 9.097], [3.859, 1.884, 10.485], [3.82, 3.85, 0.724], [5.769, 3.838, 2.155], [5.789, 5.804, 3.49], [3.838, 5.799, 4.852], [3.85, 3.819, 6.254], [5.771, 3.837, 7.715], [5.762, 5.778, 9.069], [3.838, 5.801, 10.454], [7.675, 0.02, 11.886], [1.913, 7.666, 13.236], [1.921, 1.907, 14.652], [7.667, 1.884, 16.043], [0.02, 3.821, 11.859], [1.911, 3.859, 13.285], [1.892, 5.777, 14.625], [0.003, 5.798, 16.017], [3.847, 7.674, 11.912], [5.768, 0.002, 13.262], [5.763, 1.876, 14.68], [3.857, 1.884, 16.044], [3.82, 3.85, 11.888], [5.769, 3.838, 13.318], [5.789, 5.804, 14.653], [3.838, 5.799, 16.016], [0.0, 0.0, 17.424], [1.92, 0.0, 18.782], [1.92, 1.92, 20.14], [0.0, 1.92, 21.498], [0.0, 0.0, 22.856], [1.92, 0.0, 24.214], [1.92, 1.92, 25.572], [0.0, 1.92, 26.93], [0.0, 0.0, 28.288], [1.92, 0.0, 29.646], [1.92, 1.92, 31.004], [0.0, 1.92, 32.362], [0.0, 3.841, 17.424], [1.92, 3.841, 18.782], [1.92, 5.762, 20.14], [0.0, 5.762, 21.498], [0.0, 3.841, 22.856], [1.92, 3.841, 24.214], [1.92, 5.762, 25.572], [0.0, 5.762, 26.93], [0.0, 3.841, 28.288], [1.92, 3.841, 29.646], [1.92, 5.762, 31.004], [0.0, 5.762, 32.362], [3.841, 0.0, 17.424], [5.762, 0.0, 18.782], [5.762, 1.92, 20.14], [3.841, 1.92, 21.498], [3.841, 0.0, 22.856], [5.762, 0.0, 24.214], [5.762, 1.92, 25.572], [3.841, 1.92, 26.93], [3.841, 0.0, 28.288], [5.762, 0.0, 29.646], [5.762, 1.92, 31.004], [3.841, 1.92, 32.362], [3.841, 3.841, 17.424], [5.762, 3.841, 18.782], [5.762, 5.762, 20.14], [3.841, 5.762, 21.498], [3.841, 3.841, 22.856], [5.762, 3.841, 24.214], [5.762, 5.762, 25.572], [3.841, 5.762, 26.93], [3.841, 3.841, 28.288], [5.762, 3.841, 29.646], [5.762, 5.762, 31.004], [3.841, 5.762, 32.362]]}, "superlattice_after_relaxing": {"cell_A": [[7.682, 0.0, 0.0], [0.0, 7.682, 0.0], [0.0, 0.0, 33.041]], "symbols": ["Si", "Si", "Ge", "Si", "Si", "Si", "Ge", "Si", "Ge", "Si", "Si", "Si", "Ge", "Ge", "Si", "Ge", "Si", "Si", "Si", "Si", "Si", "Ge", "Si", "Ge", "Ge", "Ge", "Si", "Ge", "Ge", "Ge", "Si", "Ge", "Si", "Si", "Ge", "Si", "Ge", "Si", "Si", "Si", "Si", "Si", "Si", "Si", "Ge", "Ge", "Si", "Ge", "Si", "Si", "Si", "Si", "Si", "Si", "Si", "Si", "Si", "Si", "Si", "Si", "Si", "Si", "Si", "Si", "Si", "Si", "Si", "Si", "Si", "Si", "Si", "Si", "Si", "Si", "Si", "Si", "Si", "Si", "Si", "Si", "Si", "Si", "Si", "Si", "Si", "Si", "Si", "Si", "Si", "Si", "Si", "Si", "Si", "Si", "Si", "Si"], "positions_A": [[7.679, 0.002, 0.701], [1.917, 7.663, 2.053], [1.921, 1.903, 3.475], [7.667, 1.882, 4.87], [0.02, 7.675, 6.248], [1.913, 7.664, 7.629], [1.89, 1.872, 9.074], [7.663, 1.881, 10.491], [0.019, 3.837, 0.694], [1.916, 3.861, 2.115], [1.895, 5.78, 3.452], [0.002, 5.799, 4.842], [7.674, 3.847, 6.219], [1.913, 3.858, 7.685], [1.92, 5.806, 9.046], [0.003, 5.804, 10.46], [3.845, 7.678, 0.71], [5.765, 0.005, 2.074], [5.762, 1.87, 3.507], [3.857, 1.882, 4.872], [3.821, 0.021, 6.276], [5.769, 0.003, 7.656], [5.789, 1.902, 9.101], [3.859, 1.88, 10.492], [3.822, 3.845, 0.704], [5.765, 3.835, 2.15], [5.787, 5.809, 3.475], [3.839, 5.801, 4.845], [3.851, 3.818, 6.25], [5.771, 3.837, 7.716], [5.762, 5.78, 9.073], [3.837, 5.804, 10.461], [7.674, 0.02, 11.902], [1.912, 7.667, 13.256], [1.92, 1.914, 14.672], [7.663, 1.911, 16.064], [0.021, 3.821, 11.864], [1.909, 3.859, 13.295], [1.888, 5.772, 14.641], [0.005, 5.773, 16.044], [3.847, 7.674, 11.929], [5.769, 0.002, 13.286], [5.762, 1.888, 14.695], [3.86, 1.912, 16.064], [3.818, 3.851, 11.895], [5.77, 3.839, 13.323], [5.792, 5.794, 14.673], [3.835, 5.773, 16.033], [0.003, -0.002, 17.421], [1.917, 0.004, 18.785], [1.918, 1.925, 20.137], [-0.0, 1.921, 21.497], [0.001, -0.001, 22.854], [1.921, -0.0, 24.213], [1.921, 1.921, 25.572], [0.0, 1.922, 26.931], [-0.001, -0.0, 28.286], [1.922, -0.001, 29.639], [1.924, 1.908, 31.007], [0.003, 1.893, 32.358], [-0.004, 3.844, 17.403], [1.917, 3.838, 18.764], [1.92, 5.757, 20.132], [0.001, 5.761, 21.495], [0.0, 3.842, 22.855], [1.921, 3.841, 24.213], [1.921, 5.761, 25.572], [-0.0, 5.759, 26.932], [0.001, 3.84, 28.296], [1.922, 3.841, 29.659], [1.921, 5.772, 31.01], [-0.002, 5.787, 32.361], [3.838, 0.019, 17.438], [5.765, -0.002, 18.781], [5.764, 1.924, 20.134], [3.842, 1.921, 21.493], [3.841, 0.0, 22.853], [5.761, -0.0, 24.213], [5.762, 1.921, 25.572], [3.841, 1.922, 26.93], [3.842, 0.0, 28.285], [5.761, 0.0, 29.644], [5.758, 1.914, 31.012], [3.838, 1.895, 32.37], [3.845, 3.825, 17.419], [5.765, 3.844, 18.771], [5.762, 5.759, 20.137], [3.84, 5.761, 21.493], [3.841, 3.841, 22.853], [5.761, 3.841, 24.212], [5.762, 5.76, 25.572], [3.842, 5.759, 26.931], [3.841, 3.84, 28.295], [5.761, 3.84, 29.656], [5.761, 5.768, 31.008], [3.844, 5.788, 32.363]]}, "run_times": ["r²SCAN+rVV10 relaxation of a strained layer in VASP, 2 runs (4 to 32 atoms): 43 to 798 s each on 16 vCPUs (AMD EPYC).", "r²SCAN and HSE06 levels of a strained layer in VASP, 2 runs (4 to 32 atoms): 32 to 1,231 s each on 16 vCPUs (AMD EPYC, Intel Xeon).", "r²SCAN levels of a strained layer, without and with spin–orbit coupling, in VASP, 2 runs (4 to 32 atoms): 29 to 1,069 s each on 16 vCPUs (AMD EPYC, Intel Xeon).", "r²SCAN relaxation of the superlattice in VASP (96 atoms): 303 s on 60 vCPUs (AMD EPYC)."]}